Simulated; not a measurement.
{"formula": "LaCu2Sn2", "space_group": "P4/nmm", "property": "thermal expansion", "method": {"name": "harmonic phonons by finite displacements in r²SCAN", "program": "Our DFT code for the forces and phonopy 4.13 for the interpolation, with our own scripts for the force constants and sums", "known_error": "In our tests of r²SCAN, 11 of 136 crystals with a measured structure had an imaginary mode, and in 7 crystals whose lowest mode was at 20i to 73i cm⁻¹, VASP's lay within 9 cm⁻¹ of it."}, "notes": ["The electrons are smeared by 0.15 eV, which weakens any anomaly that comes from the Fermi surface.", "In a metal an imaginary mode can depend on the functional: in our test on a compound without moments, one of about 70i cm⁻¹ in r²SCAN was a real 75 in PBEsol.", "The k-points can move a metal's low modes far: in our tests a denser mesh raised one by half in one metal, and made a large imaginary one real in another.", "The values leave out spin–orbit coupling."], "caution": "The crystal's structure or ground state is in some doubt; see the notes after the results.", "structure": {"origin_choice": 2, "cell": {"a": 4.501, "c": 10.596}, "sites": [["La", "2c", 0.25, 0.25, 0.2387], ["Cu", "2a", 0.75, 0.25, 0], ["Cu", "2c", 0.25, 0.25, 0.6339], ["Sn", "2b", 0.75, 0.25, 0.5], ["Sn", "2c", 0.25, 0.25, 0.8748]], "relaxed_in": "r²SCAN", "starting_structure": "a measured one from the Crystallography Open Database"}, "values": {"mean_linear_expansion_at_300_K_1e-6_per_K": null}, "ground_state": {"method": "r²SCAN", "program": "our DFT code", "energy_above_hull_meV_per_atom": 0, "magnetic_order": "none"}, "notes_on_the_results": {"notes": ["No expansion was calculated, since the quasi-harmonic approximation needs every phonon to be real.", "There are imaginary modes at 1 of the 6 wavevectors that were calculated. The lowest calculated mode is 18i cm⁻¹ at Z. It has 50% of its kinetic energy on Sn, 39% on Cu and 11% on La, and moves the atoms mostly perpendicular to c. Cu moves furthest. So the crystal, as calculated, would probably distort at 0 K, unless zero-point motion prevents it. Heat can make such a structure stable, which harmonic phonons can't show.", "The remaining notes are on the crystal's structure and ground state.", "Learned potentials relaxed some other structures of this formula and put them higher, and DFT didn't calculate them, so one may still be lower."]}, "run_times": {"this_property": ["Our DFT code, r²SCAN single point, 2 runs (10 atoms): 27 s (288 k-points) and 93 s (800 k-points) on 4 vCPUs (Intel Xeon).", "Our DFT code, r²SCAN single point, 44 runs: from 14 s (10 atoms, 288 k-points) to 4.4 min (20 atoms, 400 k-points) on 16 vCPUs, summing to 66 min.", "phonopy, phonon spectrum and thermal properties from given force constants (10 atoms): 1 s on 4 vCPUs (AMD EPYC).", "phonopy, phonon density of states from given force constants (10 atoms): 1 s on 4 vCPUs (AMD EPYC).", "Together these used 18 vCPU-hours."]}}